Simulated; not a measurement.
{"formula": "NdNi4Cd", "space_group": "F-43m", "property": "surface energy and work function", "of": {"face": "(1 0 0)", "termination": "half a plane of Cd, with 2 Ni at 0.90 Å beneath it as cut"}, "method": {"name": "r²SCAN on a slab", "program": "our DFT code", "known_error": "In our r²SCAN tests on four faces of Fe and Ni, work functions were 0.25 to 1.0 eV too low, and Fe's mean surface energy matched measurement; other magnets' are untested."}, "notes": ["The slab was started in the crystal's magnetic order, and no other was tried at the face.", "The surface stress is rough: in our test on one face of a metal, it went from 0.8 to 1.9 N/m with the mesh and the thickness.", "The cut leaves half of one plane on each side, and a face that ends in a whole plane can have very different values.", "The cut breaks 24.1 Ni–Cd (2.92 Å), 16.0 Nd–Ni (2.93 Å), 16.0 Ni–Ni (2.53 Å) and 8.0 Nd–Cd (3.06 Å) bonds per nm², for the two new faces together.", "The slab is bare and stoichiometric. A learned potential (PET-OMat) chose its cut and starting positions, from which r²SCAN relaxed it. A reconstruction may have been missed, and no other thickness was tried.", "The remaining notes are on the crystal's structure and ground state.", "Nd is calculated as trivalent, with its 4f electrons held in the core, so their moment and levels are left out. Its PAW file is pslibrary's, regenerated with an added f projector that was set by agreement with VASP."], "caution": "The crystal's structure or ground state is in some doubt; see the notes after the results.", "structure": {"cell": {"a": 7.064}, "sites": [["Nd", "4a", 0, 0, 0], ["Ni", "16e", 0.6233, 0.6233, 0.6233], ["Cd", "4c", 0.25, 0.25, 0.25]], "relaxed_in": "r²SCAN", "starting_structure": "a calculated one from the Materials Project", "slab": {"atoms": 36, "thickness_A": 10.6, "surface_cell": {"a": 7.06, "b": 7.06, "gamma": 90.0}}}, "values": {"surface_energy_J_per_m2": 1.67, "work_function_eV": 4.19, "tensile_surface_stress_averaged_over_directions_N_per_m": 1.3, "outer_atoms_move_out_from_slab_middle_A": {"Cd": -0.11}}, "ground_state": {"method": "r²SCAN", "program": "our DFT code", "energy_above_hull_meV_per_atom": 2, "magnetic_order_without_4f_moments": "ferromagnetic"}, "notes_on_the_results": {"notes": ["Another cut of this face gives 1.75 J/m², as the mean of its two sides.", "Another cut of this face gives 1.65 J/m².", "The remaining notes are on the crystal's structure and ground state.", "DFT often gives a metal weak moments, outside its 4f shells, that the real one lacks, so this one's may not be real. In the real crystal, ordered 4f spins can induce such weak moments, and set their order."]}, "run_times": {"this_property": ["The learned potential PET-OMat, first guess at the structure, which DFT may not use (6 atoms): 7 s on 4 vCPUs (Intel Xeon).", "The learned potential PET-OMat, screening and relaxations of candidate slabs, 3 runs (at most 96 atoms): from 32 s (1 face) to 1.9 min (7 faces) on 16 vCPUs, summing to 3.1 min.", "Our DFT code, r²SCAN relaxation in a fixed cell, 7 runs (spin-polarised, cell with vacuum, 4 steps): from 45 s (18 atoms, 64 k-points) to 10 min (60 atoms, 20 k-points) on 16 vCPUs, summing to 25 min.", "Our DFT code, r²SCAN single point, 11 runs (spin-polarised): from 28 s (18 atoms, 121 k-points, cell with vacuum) to 13 min (60 atoms, 42 k-points, cell with vacuum) on 16 vCPUs, summing to 55 min.", "Our DFT code, r²SCAN single point, 2 runs (6 atoms, spin-polarised): 3.5 min (2,299 k-points) and 4.0 min (1,936 k-points) on 4 vCPUs (Intel Xeon).", "Together these used 23 vCPU-hours.", "These runs were for 7 cuts of its faces together."]}}